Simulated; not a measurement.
{"formula": "VCl3", "space_group": "R-3", "property": "relaxed structure and ground state", "method": {"name": "r²SCAN+rVV10", "program": "dft", "in_general": "The crystal is relaxed with density functional theory in a plane-wave PAW code, using r²SCAN+rVV10, with spin. That is r²SCAN, a meta-GGA functional, with the nonlocal rVV10 term for dispersion forces. DFT starts from a learned potential's guess (PET-MAD or PET-OMat) where that lies near the starting structure, and from the starting structure too where the guess goes far. A few collinear magnetic orders are tried wherever a moment survives, and the relaxation keeps the starting symmetry unless such an order lowers it. All this is at 0 K, for perfectly ordered crystals, without zero-point energy, spin–orbit coupling or a Hubbard U."}, "caution": "Some of these results are doubtful; see the notes after them.", "values": {"volume_Å3_per_atom": 22.94, "density_g_per_cm3": 2.85, "formation_energy_eV_per_atom": -1.697, "cohesive_energy_eV_per_atom": 3.91, "band_gap_eV": 0.82, "least_direct_gap_eV": 0.85, "magnetic_order": "antiferromagnetic", "net_spin_moment_μB_per_formula_unit": 0.0, "largest_atomic_spin_moment_μB": 1.72}, "structure": {"cell": {"a": 6.068, "c": 17.268}, "sites": [["V", "6c", 0, 0, 0.1665], ["Cl", "18f", 0.0006, 0.3571, 0.4216]], "relaxed_in": "r²SCAN+rVV10", "starting_structure": "a measured one from the Crystallography Open Database", "before_relaxation": {"space_group": "R-3", "cell": {"a": 6.012, "c": 17.34}, "sites": [["V", "6c", 0, 0, 0.1667], ["Cl", "18f", 0, 0.3333, 0.422]]}}, "measured": ["Measured at an unlisted temperature: a = 6.012 Å and c = 17.340 Å (Klemm and Krose, Zeitschrift für anorganische und allgemeine Chemie 253, 218, 1947; COD 1536707). Cells that old were often given in kX units, and so may be 0.2% too short. The relaxed volume is 1.4% larger. In the measured cell, the relaxed fractional coordinates put every atom within 0.15 Å of its measured place."], "notes_on_the_results": {"notes": ["Relaxed VCl₃: space group R-3, 8 atoms in the primitive cell, 22.94 Å³ per atom, 2.85 g/cm³", "Neighbours: V has 6 Cl at 2.38 Å [VCl₆ octahedron, angles 85 to 94°]. Cl has 2 V at 2.38 Å (95° apart). The shortest V–V distance is 3.50 Å.", "The strongest bonds, judged by their lengths, form layers, and the shortest contact between those is Cl–Cl at 3.62 Å.", "DFT ends in this structure both from the starting structure and from a learned potential's guess.", "Formation energy: −1.697 eV per atom, from bcc V (space group Im-3m) and Cl₂ molecules.", "Cohesive energy: 3.91 eV per atom, from free atoms. The elements' own are V 4.93, Cl 1.31. The calculated values leave out spin–orbit coupling, which lowers the cohesive energy of this crystal by 0.03 eV per atom, to 3.88. That estimate has only the changes in the elements' own cohesive energies.", "Magnetism: antiferromagnetic, with no net moment. Spins are opposed in 1/3 of the V–V pairs at 3.50 Å. The spins form (101) layers 1.7 to 3.4 Å apart, two up and two down. The moments within atomic spheres, whose radii are about 0.4 of each atom's shortest bond and so grow with it, are V ±1.72 μB.", "This is the lowest state found from 12 collinear starts. On the structure to which parallel spins first relaxed, rougher runs with fewer k-points give the states these energies in meV per V, by the share of V–V pairs that are opposed: 1/3 at 3.54 Å, none at 5.73 Å and 1/3 at 6.74 Å, −74; 1/3 at 3.54 Å, all at 5.73 Å and 2/3 at 6.74 Å, −73; this order (1/3 at 3.54 Å, none at 5.73 Å and 4/9 at 6.74 Å), −69; 1/3 at 3.54 Å, all at 5.73 Å and 5/9 at 6.74 Å, −69; parallel, 0; all at 3.54 Å, none at 5.73 Å and 2/3 at 6.74 Å, +154. With each relaxed and with the full k-points, this state lies 2.1 meV per V below parallel spins. The order that is lowest in the list ends 5.4 meV per V above this one. The list leaves out further states, from −60 up. In the list, the states at 0 and +154 are metals.", "Parallel spins gain 112 meV per V by a distortion that changes the crystal's symmetry, to which an opposed order led, and the comparison allows for that.", "This order strains the crystal by up to 1.5% and shifts atoms by up to 0.05 Å, which is averaged out in the structure above. Before that averaging, V has 6 Cl (2 at 2.32, 2 at 2.39 and 2 at 2.42 Å).", "The list is from before parallel spins gained 112 meV per V, so its differences hold much of that gain, and aren't couplings of the spins.", "Band gap (r²SCAN+rVV10): 0.82 eV, indirect. The least direct gap is 0.85 eV. That is in the zone of the magnetic cell, which is twice as large as the crystal's primitive cell and folds its bands."]}, "run_times": {"this_calculation": ["r²SCAN+rVV10 single point, 4 runs (8 atoms, spin-polarised): from 16 s (128 k-points, light settings) to 37 s (4×4×4 k-mesh) on 4 vCPUs (Intel Xeon), summing to 1.8 min.", "r²SCAN+rVV10 single point, 2 runs (16 atoms, spin-polarised, light settings): 5 s (50 k-points) and 13 s (49 k-points) on 16 vCPUs (AMD EPYC).", "r²SCAN+rVV10 relaxation, 14 runs (spin-polarised): from 5 s (8 atoms, 4×4×4 k-mesh, 4 steps) to 62 s (32 atoms, 30 k-points, 11 steps) on 16 vCPUs, summing to 4.9 min.", "r²SCAN+rVV10 relaxation (8 atoms, 6×6×6 k-mesh, spin-polarised, 4 steps): 67 s on 16 vCPUs (AMD EPYC).", "r²SCAN+rVV10 single point, 8 runs (8 atoms): from 5 s (81 k-points, light settings) to 15 s (4×4×4 k-mesh, spin-polarised) on 4 vCPUs (Intel Xeon), summing to 65 s.", "r²SCAN+rVV10 single point, 22 runs (spin-polarised): from 3 s (16 atoms, 50 k-points, light settings) to 33 s (32 atoms, 64 k-points, light settings) on 16 vCPUs, summing to 4.2 min.", "r²SCAN+rVV10 single point with band energies, 2 runs (16 atoms, 128 k-points, spin-polarised): 28 s (bands at 203 k-points) and 44 s (bands at 76 k-points) on 16 vCPUs (AMD EPYC).", "Together these used 3.3 vCPU-hours."]}}